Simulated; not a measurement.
{"formula": "C22H18N4O2S2", "space_group": "P-1", "property": "effective masses", "method": {"name": "r²SCAN+rVV10 without spin–orbit coupling or phonons, as the bare bands' conductivity masses, averaged over each edge's carriers at 300 K", "program": "The DFT code and BoltzTraP2 26.3.1"}, "notes": ["A carrier's mass is the harmonic mean over directions.", "The distance to the next band is the least at one k-point, among the states within 0.1 eV of the edge.", "Values are capped at 50 mₑ. A heavier mass is only rough, and the interpolation's noise can make it far too light.", "Coordinates of k are in the reciprocal axes of the conventional cell.", "The remaining notes are on the crystal's structure and ground state.", "In a crystal of molecules, the gap in r²SCAN+rVV10 was typically 35 to 45% narrower than by G₀W₀ in our tests."], "caution": "Some of these results are doubtful; see the notes after them.", "structure": {"cell": {"a": 5.467, "b": 7.943, "c": 11.272, "alpha": 77.95, "beta": 90, "gamma": 92.02}, "sites": [["C", "2i", 0.0069, 0.2978, 0.4075], ["C", "2i", 0.0118, 0.3302, 0.9861], ["C", "2i", 0.087, 0.1501, 0.6503], ["C", "2i", 0.1171, 0.7512, 0.383], ["C", "2i", 0.1574, 0.6771, 0.5045], ["C", "2i", 0.1666, 0.6257, 0.9398], ["C", "2i", 0.1808, 0.4554, 0.9263], ["C", "2i", 0.2125, 0.201, 0.4402], ["C", "2i", 0.251, 0.1273, 0.5615], ["C", "2i", 0.3746, 0.4178, 0.844], ["C", "2i", 0.3813, 0.8201, 0.1998], ["H", "2i", 0.0144, 0.1986, 0.9737], ["H", "2i", 0.0275, 0.6468, 0.6871], ["H", "2i", 0.1163, 0.0908, 0.7444], ["H", "2i", 0.297, 0.7226, 0.8924], ["H", "2i", 0.3168, 0.6006, 0.5298], ["H", "2i", 0.3399, 0.1831, 0.3708], ["H", "2i", 0.3481, 0.591, 0.3116], ["H", "2i", 0.41, 0.0508, 0.5881], ["H", "2i", 0.3959, 0.1686, 0.9452], ["O", "2i", 0.458, 0.5307, 0.7609], ["N", "2i", 0.2828, 0.7132, 0.2965], ["N", "2i", 0.4525, 0.2514, 0.8671], ["S", "2i", 0.3269, 0.0303, 0.1555]], "relaxed_in": "r²SCAN+rVV10", "starting_structure": "a measured one from the Crystallography Open Database"}, "values": {"electron_mass_mₑ": 2.5, "electron_masses_by_direction_mₑ": {"at 20° from [1−10]": 0.96, "along [110]": 6.0, "normal to the ab plane": "over 50"}, "electron_density_of_states_mass_mₑ": 4.1, "effective_density_of_conduction_states_at_300_K_per_cm3": 2.1e+20, "conduction_bottom_at": "zone-boundary point k = (0.5, −0.5, 0)", "distance_to_the_next_conduction_band_eV": 0.86, "hole_mass_mₑ": 5.5, "hole_masses_by_direction_mₑ": {"at 14° from [10−1]": 2.2, "at 3° from b": 13, "at 26° from a": "over 50"}, "hole_density_of_states_mass_mₑ": 10, "effective_density_of_valence_states_at_300_K_per_cm3": 7.9e+20, "valence_top_at": "zone-boundary point k = (0, 0.5, 0)", "distance_to_the_next_valence_band_eV": 0.0}, "ground_state": {"method": "r²SCAN+rVV10", "program": "dft", "energy_above_hull_meV_per_atom": 194, "magnetic_order": "none"}, "notes_on_the_results": {"notes": ["Electrons, whose edge lies at the zone-boundary point k = (0.5, −0.5, 0): 0.96 mₑ at 20° from [1−10], 6.03 along [110] and 170 normal to the ab plane, with a harmonic mean of 2.47. Their density-of-states mass, with all bands and valleys, is 4.10 mₑ. At the edge's own wavevector, the next band lies 1.17 eV higher. Among the states within 0.1 eV of the edge, that vertical distance falls to about 0.86 eV.", "Holes, whose edge lies at the zone-boundary point k = (0, 0.5, 0): 2.16 mₑ at 14° from [10−1], 12.7 at 3° from b and 140 at 26° from a, with a harmonic mean of 5.46. Their density-of-states mass, with all bands and valleys, is 9.97 mₑ. At the edge's own wavevector, the next band lies 0.15 eV lower. Among the states within 0.1 eV of the edge, that vertical distance falls to zero.", "HSE06 puts the valence top near k = (0.33, −0.25, 0.25), so the holes' masses may differ from these.", "The remaining notes are on the crystal's structure and ground state.", "Its volume ends 6% smaller than in the measured structure from which it began. The calculation leaves out thermal and zero-point expansion."], "on_the_method": {"known_error": "We have no test on crystals of molecules or on bands as narrow as its holes', whose masses depend strongly on the functional, and whose real carriers often hop as small polarons."}}, "run_times": {"this_property": ["r²SCAN+rVV10 single point with band energies, 6 runs (48 atoms, 24 k-points): from 5 s (bands at 1 k-point) to 51 s (bands at 320 k-points) on 16 vCPUs, summing to 2.6 min.", "BoltzTraP2, band interpolation and Boltzmann transport (48 atoms, 5 bands, 588 irreducible k-points): 6 s on 4 vCPUs (AMD EPYC).", "Together these used 42 vCPU-minutes."]}}